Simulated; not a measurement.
{"formula": "Sc2MgPd", "space_group": "P4/mmm", "property": "relaxed structure and formation energy", "method": {"name": "r²SCAN", "program": "dft", "known_error": "On alloys and other crystals with few anions or none in our tests, it missed measured formation enthalpies by 0.05 eV per atom and volumes by 1.5% on average. Its competing phases and elements may have used any of our builds. Put on one zero, their energies agreed within 0.13 meV per atom in nine of ten, but about one magnetic run in fifty ended in another state."}, "notes": ["A learned potential took the relaxation's first steps, and DFT finished it. No distortion of lower symmetry was looked for, except any that an order of spins or orbitals brings, so the crystal may be unstable against one.", "The hull is built from a list of measured and predicted phases of these elements, in the same method. Most of those were relaxed by a learned potential and then loosely by DFT, which in a few left the potential's cell as it was.", "In our tests the cohesive energies of 22 transition metals missed by 0.4 eV per atom on average, and a compound carries its elements' errors in proportion.", "The states at the Fermi level are averaged over about 0.1 eV.", "The formation energy is relative to hcp Sc (ferromagnetic in r²SCAN, unlike the real metal; the moments lower that metal by about 40 meV per Sc atom), hcp Mg and fcc Pd (ferromagnetic in r²SCAN, unlike the real metal; the moments lower that metal by about 10 meV per Pd atom).", "Our list of phases has no other structure of this formula, so none was compared."], "structure": {"cell": {"a": 4.727, "c": 3.539}, "sites": [["Sc", "2e", 0, 0.5, 0.5], ["Mg", "1a", 0, 0, 0], ["Pd", "1c", 0.5, 0.5, 0]], "relaxed_in": "r²SCAN", "before_relaxation": {"source": "a calculated one from the Alexandria database", "space_group": "P4/mmm", "cell": {"a": 4.708, "c": 3.596}, "sites": [["Sc", "2e", 0, 0.5, 0.5], ["Mg", "1a", 0, 0, 0], ["Pd", "1c", 0.5, 0.5, 0]]}}, "values": {"formation_energy_eV_per_atom": -0.423, "energy_above_hull_meV_per_atom": 82, "cohesive_energy_eV_per_atom": 3.89, "band_gap_eV": 0.0, "states_at_fermi_level_per_eV_per_atom": 0.73, "unenhanced_sommerfeld_coefficient_mJ_per_K2_per_mol_of_atoms": 1.73, "density_g_per_cm3": 4.63, "volume_Å3_per_atom": 19.77, "magnetic_order": "none", "dimensions_of_bonding": 3, "is_polar": false, "nearest_neighbours_Å": {"Sc–Mg": 2.95, "Sc–Pd": 2.95}, "neighbours": {"Sc": "4 Mg at 2.95 Å, 4 Pd at 2.95 Å and 6 Sc (4 at 3.34 and 2 at 3.54 Å)", "Mg": "8 Sc at 2.95 Å and 4 Pd at 3.34 Å", "Pd": "8 Sc at 2.95 Å and 4 Mg at 3.34 Å"}, "shortest_distances_of_other_pairs_Å": {"Mg–Mg": 3.54, "Pd–Pd": 3.54}, "lowest_mixture_of_other_formulas": [{"formula": "Sc5Mg4Pd2", "space_group": "Pbam", "share_of_atoms": 0.611, "formation_energy_eV_per_atom": -0.387, "structure_is_by_analogy": true}, {"formula": "Sc2Pd", "space_group": "Fd-3m", "share_of_atoms": 0.25, "formation_energy_eV_per_atom": -0.662, "structure_is_from": "the Materials Project"}, {"formula": "Sc2MgPd2", "space_group": "P4/mbm", "share_of_atoms": 0.139, "formation_energy_eV_per_atom": -0.738, "structure_is_from": "OQMD"}], "energy_above_that_mixture_meV_per_atom": 82}, "notes_on_the_results": {"notes": ["No lower state came from starting with parallel or opposed spins."]}, "run_times": {"relaxation_and_ground_state": ["The learned potential PET-MAD, first guess at the structure, which DFT may not use (4 atoms): 11 s on 4 vCPUs (AMD EPYC).", "r²SCAN single point, 10 runs: from 2 s (4 atoms, 384 k-points, light settings) to 21 s (8 atoms, 192 k-points, spin-polarised, light settings) on 4 vCPUs, summing to 88 s.", "r²SCAN relaxation (4 atoms, 448 k-points, 4 steps): 6 s on 4 vCPUs (AMD EPYC).", "r²SCAN relaxation (4 atoms, 2,548 k-points, 6 steps): 17 s on 16 vCPUs (Intel Xeon).", "r²SCAN single point with band energies (4 atoms, 588 k-points, bands at 250 k-points): 5 s on 4 vCPUs (AMD EPYC).", "Together these used 12 vCPU-minutes."]}}